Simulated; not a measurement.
{"formula": "CoPtIrO6", "space_group": "P-31c", "property": "a calculation that gave no result", "of": {"calculation": "magnetocrystalline anisotropy", "settings": {"functional": "r2SCAN", "self-consistent": false}}, "method": {"name": "magnetocrystalline anisotropy, for the crystal as relaxed in r²SCAN+U (U = 2.3 eV on Co)", "program": "dft"}, "notes": ["The remaining notes are on the crystal's structure and ground state.", "The magnetic orders were compared without spin–orbit coupling, which is strong on Ir, and can change which is lowest.", "r²SCAN+U can choose the wrong magnetic order, or give one to a crystal that really has none."], "caution": "The crystal's structure or ground state is in some doubt; see the notes after the results.", "structure": {"cell": {"a": 5.111, "c": 8.663}, "sites": [["Co", "2b", 0, 0, 0], ["Pt", "2c", "1/3", "2/3", 0.25], ["Ir", "2d", "2/3", "1/3", 0.25], ["O", "12i", 0.008, 0.3535, 0.6286]], "relaxed_in": "r²SCAN+U (U = 2.3 eV on Co)", "starting_structure": "a calculated one from the Alexandria database"}, "ground_state": {"method": "r²SCAN+U", "program": "dft", "energy_above_hull_meV_per_atom": 97, "magnetic_order": "ferrimagnetic"}, "notes_on_the_results": {"notes": ["The anisotropy is not settled, since the spins' response to spin–orbit coupling comes out unstable. An unstable response may be the method's fault, or the calculated collinear order may be no minimum.", "The remaining notes are on the crystal's structure and ground state.", "The Co and Ir ions lie on a symmetry axis and, by a rough count from the net moment, may have their d level partly filled, and no run started from a Jahn–Teller distortion that alternates from ion to ion. So r²SCAN+U could have missed a gap that needs such a distortion, or an order of the orbitals or charges.", "The crystal comes out as a metal with its U, which suits insulators: a U favours moments, and an order of charges or orbitals that would open a gap can be missed.", "Spin–orbit coupling takes the ground state's density of states at the Fermi level from 0.15 to 0.21 per eV per atom."]}, "run_times": {"this_calculation": ["r²SCAN single point with force-theorem magnetic anisotropy, stopped by an error, 3 runs (18 atoms, 320 k-points, spin-polarised): 47 to 89 s each on 16 vCPUs (AMD EPYC), summing to 3.1 min."]}}